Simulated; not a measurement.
{"formula": "Sr2PdSn2", "space_group": "C2/m", "property": "Bader charges", "method": {"name": "r²SCAN, with Bader's analysis of the density", "program": "our DFT code", "known_error": "In our tests on over 100 crystals, our DFT code's and VASP's mean charges of an element differed by 0.01 e in the median, and by about 0.3 e at most, in perchlorates, where our DFT code's match a calculation with all the electrons."}, "notes": ["Sites are numbered by element in the order of the structure's list, and are given only where an element's atoms differ by 0.05 e or more.", "A Bader charge is not an oxidation state: in a salt it's usually smaller, and in an alloy it also counts how the atoms share the space.", "Our own script averages the atoms' charges, and gives any maximum of the density on a bond between two like atoms of a non-metal or metalloid to those atoms.", "Electrons between the atoms, as in an electride, count as an atom's unless the density has a maximum there.", "The values leave out spin–orbit coupling."], "values": {"mean_charges_e": {"Sr": 1.35, "Pd": -1.04, "Sn": -0.83}, "charges_of_unlike_sites_e": {"Sn1": -0.37, "Sn2": -1.28}, "mean_basin_volumes_Å3": {"Sr": 21.1, "Pd": 28.2, "Sn": 37.2}}, "structure": {"cell": {"a": 11.661, "b": 4.811, "c": 11.674, "beta": 117.8}, "sites": [["Sr", "4i", 0.0037, 0, 0.3306], ["Sr", "4i", 0.1883, 0, 0.1122], ["Pd", "4i", 0.2769, 0, 0.6491], ["Sn", "4i", 0.3428, 0, 0.4432], ["Sn", "4i", 0.4872, 0, 0.1201]], "relaxed_in": "r²SCAN", "starting_structure": "a calculated one from the Alexandria database"}, "ground_state": {"method": "r²SCAN", "program": "our DFT code", "energy_above_hull_meV_per_atom": 29, "magnetic_order": "none"}, "run_times": {"this_property": ["Our DFT code, r²SCAN single point with Bader charges (10 atoms, 300 k-points): 16 s on 16 vCPUs (AMD EPYC)."]}}